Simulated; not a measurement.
{"formula": "Cr3Ni13", "space_group": "Amm2", "property": "electric field gradients and quadrupole couplings", "method": {"name": "r²SCAN", "program": "our DFT code", "known_error": "In our tests on 74 crystals, none a known magnet or with a U, 83 quadrupole couplings lay typically 10% from the measured ones, but small ones can be far off, and in four salts with nearly degenerate d orbitals Fe's Mössbauer splittings were mostly 1.6 to 3 times too large."}, "notes": ["The gradients are for atoms at rest. Vzz is the tensor's principal value of largest size. A coupling is the size of eQVzz/h, for the isotope's tabulated quadrupole moment Q (Stone, IAEA, INDC(NDS)-0833, 2021). A site's number counts its element's sites in the structure's order.", "The remaining notes are on the crystal's structure and ground state.", "r²SCAN puts the magnetic metals Cr, Fe and Co too low in energy beside many of their compounds, so one that has been made can seem unstable, most of all where that element is among its competing phases.", "r²SCAN can give a metal moments that are too large, or that the real one lacks, and can choose the wrong order."], "caution": "Some of these results are doubtful; see the notes after them.", "structure": {"cell": {"a": 7.038, "b": 7.058, "c": 7.039}, "sites": [["Cr", "2a", 0, 0, 0], ["Cr", "4c", 0.2539, 0, 0.2593], ["Ni", "2a", 0, 0, 0.5079], ["Ni", "2b", 0.5, 0, 0.0037], ["Ni", "2b", 0.5, 0, 0.5075], ["Ni", "4c", 0.2513, 0, 0.7543], ["Ni", "4d", 0, 0.2496, 0.2538], ["Ni", "4e", 0.5, 0.2528, 0.2564], ["Ni", "8f", 0.2521, 0.2503, 0.0066]], "relaxed_in": "r²SCAN", "starting_structure": "a calculated one from the Alexandria database"}, "values": {"sites": {"Cr1": {"Vzz_1e21_V_per_m2": 2.27, "asymmetry": 0.37, "Vzz_axis": "along its bonds to Cr and Ni", "isotope": "53Cr", "quadrupole_coupling_size_MHz": 8.24, "highest_NQR_line_MHz": 4.21}, "Cr2": {"Vzz_1e21_V_per_m2": 1.85, "asymmetry": 0.51, "Vzz_axis": "along its bonds to Cr and Ni", "isotope": "53Cr", "quadrupole_coupling_size_MHz": 6.71, "highest_NQR_line_MHz": 3.5}, "Ni1": {"Vzz_1e21_V_per_m2": -0.35, "asymmetry": 0.87, "isotope": "61Ni", "quadrupole_coupling_size_MHz": 1.36, "highest_NQR_line_MHz": 0.763}, "Ni2": {"Vzz_1e21_V_per_m2": -1.14, "asymmetry": 0.43, "isotope": "61Ni", "quadrupole_coupling_size_MHz": 4.48, "highest_NQR_line_MHz": 2.31}, "Ni3": {"Vzz_1e21_V_per_m2": -1.31, "asymmetry": 0.89, "isotope": "61Ni", "quadrupole_coupling_size_MHz": 5.13, "highest_NQR_line_MHz": 2.88}, "Ni4": {"Vzz_1e21_V_per_m2": -2.7, "asymmetry": 0.2, "isotope": "61Ni", "quadrupole_coupling_size_MHz": 10.6, "highest_NQR_line_MHz": 5.32}, "Ni5": {"Vzz_1e21_V_per_m2": -1.59, "asymmetry": 0.02, "isotope": "61Ni", "quadrupole_coupling_size_MHz": 6.23, "highest_NQR_line_MHz": 3.12}, "Ni6": {"Vzz_1e21_V_per_m2": 0.77, "asymmetry": 0.45, "isotope": "61Ni", "quadrupole_coupling_size_MHz": 3.03, "highest_NQR_line_MHz": 1.57}, "Ni7": {"Vzz_1e21_V_per_m2": 2.45, "asymmetry": 0.28, "isotope": "61Ni", "quadrupole_coupling_size_MHz": 9.6, "highest_NQR_line_MHz": 4.86}}}, "ground_state": {"method": "r²SCAN", "program": "our DFT code", "energy_above_hull_meV_per_atom": 51, "magnetic_order": "ferrimagnetic", "kind_of_order_is_decided_in_this_method": false}, "notes_on_the_results": {"notes": ["By Löwdin's projections, Cr1's d orbitals hold 5.19 electrons, and dxy + dx²−y² − (dxz + dyz)/2 − dz² is +0.12, with z along the axis of Vzz; Cr2's d orbitals hold 5.19 electrons, and dxy + dx²−y² − (dxz + dyz)/2 − dz² is +0.08, with z along the axis of Vzz. These counts move charge from anions to cations, so they compare only between sites with like neighbours, and to about 0.03 electron. A positive imbalance makes Vzz more positive, but uneven p orbitals, which aren't counted, often outweigh it.", "The gradient at Ni1, Ni2, Ni3, Ni4, Ni5, Ni6 and Ni7 is less sure than the known error says. In our repeats of gradients over 0.3 × 10²¹ V/m² that passed our other checks, our DFT code's and VASP's sizes differed by over a quarter at 17 of 48 sites of Ni and 12 of 44 of Ir, against 4% of all others.", "At Ni1, Ni2, Ni3, Ni4, Ni5, Ni6 and Ni7, a coarser mesh of k-points may change the gradient by up to a quarter, or by 0.04 × 10²¹ V/m² where it is small.", "The gradients are those of the magnetic state, whose order, uneven filling of the orbitals or slight distortion can give a site a gradient or an asymmetry that the structure's symmetry forbids. Where it makes a site's atoms differ, the largest is given. Vzz runs from −1.63 to +1.85 at Cr2, from −2.70 to −0.23 at Ni4 and from −1.70 to +2.45 at Ni7. An NQR line leaves out the hyperfine field of that order, which would split it.", "Where the asymmetry is near 1, Vzz's sign and axis say little.", "The remaining notes are on the crystal's structure and ground state.", "The magnetic order is undecided, since most of the net moment is that of Cr spins, alone or in chains or layers, on which the other spins' couplings largely cancel, and no order was obtained that differs only in that these alternate.", "A non-collinear magnetic order, of which none was calculated, is likely to be lower.", "In its magnetic order, a distortion shifts atoms by up to 0.04 Å, which is averaged out in the structure that is given."]}, "run_times": {"this_property": ["Our DFT code, r²SCAN single point with electric field gradients, 2 runs (16 atoms, spin-polarised): 4.2 min (500 k-points) and 10 min (1,134 k-points) on 16 vCPUs (Intel Xeon).", "Our DFT code, r²SCAN single point (16 atoms, 500 k-points, spin-polarised): 6.1 min on 16 vCPUs (Intel Xeon).", "Together these used 5.4 vCPU-hours."]}}